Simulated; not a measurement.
{"formula": "Gd2InSbO7", "space_group": "Imma", "property": "Mössbauer parameters", "of": {"nucleus": "121Sb"}, "method": {"name": "r²SCAN", "program": "dft", "known_error": "In our tests its isomer shifts missed 16 measured ones by 0.5 mm/s on average, and its quadrupole couplings missed 83 measured ones of various elements, three of them Sb's, by 10% in the median."}, "notes": ["The parameters are for atoms at rest. Velocities are for the γ ray of 37.13 keV. The coupling is eQVzz, for the ground level's tabulated quadrupole moment Q of −543 mb (Stone, IAEA, INDC(NDS)-0833, 2021).", "The hyperfine field rests on the calculated magnetic order, leaves out its orbital and dipolar parts, and isn't given as a value. At Sb in Pd₂MnSb it was 15% too large (Phys. Rev. C 13, OSTI 7362589).", "The isomer shift is against InSb, from the density at the nucleus by a straight line that is fitted to the measured shifts of 16 sites. In our tests that line put InSb itself at +0.47 mm/s, and not at zero. How well it ranks similar crystals hasn't been tested.", "Spin–orbit coupling is left out, which can move the gradients at and beside Gd, In and Sb. In our tests it moved some heavy elements' by next to nothing, and Bi's in Bi₂Se₃ by over half.", "The gradients are those of the magnetic state, whose order, uneven filling of the orbitals or slight distortion can give a site a gradient or an asymmetry that the structure's symmetry forbids.", "The remaining notes are on the crystal's structure and ground state.", "The gap in r²SCAN is typically 20 to 30% too narrow, by our tests.", "r²SCAN can choose the wrong magnetic order, or give one to a crystal that really has none."], "structure": {"cell": {"a": 7.346, "b": 7.518, "c": 10.493}, "sites": [["Gd", "4a", 0, 0, 0], ["Gd", "4c", 0.25, 0.25, 0.25], ["In", "4d", 0.25, 0.25, 0.75], ["Sb", "4b", 0, 0, 0.5], ["O", "4e", 0, 0.25, 0.1287], ["O", "4e", 0, 0.25, 0.4345], ["O", "4e", 0, 0.25, 0.8534], ["O", "16j", 0.1991, 0.0251, 0.6247]], "relaxed_in": "r²SCAN", "starting_structure": "a calculated one from the Materials Project"}, "values": {"sites": {"Sb": {"isomer_shift_mm_per_s": 8.05, "quadrupole_coupling_mm_per_s": -5.12, "Vzz_1e21_V_per_m2": 11.7, "asymmetry": 0.37, "Vzz_axis": "at 81° to its shortest bond (to O)", "contact_hyperfine_field_T": null}}}, "ground_state": {"method": "r²SCAN", "program": "dft", "energy_above_hull_meV_per_atom": 0, "magnetic_order": "ferrimagnetic"}, "notes_on_the_results": {"notes": ["At Sb the calculation gives a contact hyperfine field of size 0.2 T.", "By Löwdin's projections, Sb's valence shell holds 0.98 s and 1.77 p electrons, of which the p orbital along the axis of Vzz holds 0.58 electrons, and the two across it 0.59 each on average. These counts move charge from anions to cations, so they compare only between sites with like neighbours, and to about 0.03 electron. In our tests an imbalance of under 0.2 electron followed the gradient poorly. In a few test crystals an s electron was worth about −19 mm/s of shift, and a p electron +1.", "The remaining notes are on the crystal's structure and ground state.", "Its opposed Gd moments are equal, as in an antiferromagnet, and it counts as ferrimagnetic only because no symmetry relates their sites."]}, "run_times": {"this_property": ["r²SCAN single point with electric field gradients (22 atoms, 5×5×5 k-mesh, spin-polarised): 51 s on 16 vCPUs (Intel Xeon).", "r²SCAN single point (22 atoms, 5×5×5 k-mesh, spin-polarised): 49 s on 16 vCPUs (Intel Xeon).", "Together these used 27 vCPU-minutes."]}}